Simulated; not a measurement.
{"formula": "Ta5Se8", "space_group": "C2/m", "property": "magnetic moments under pressure", "method": {"name": "r²SCAN, from cells of slightly less and more volume with the shape and atoms relaxed, at 0 K", "program": "dft", "known_error": "In our tests of r²SCAN on three strongly magnetic metals, the net moment's fall with pressure was within 12% of the measured one in two of them, but three times too small in YFe₂, and in 29 crystals whose d ln m/d ln V was 1 or more, another meta-GGA found no magnetic order in half, and typically differed by a factor of two in the rest."}, "notes": ["The values leave out spin–orbit coupling.", "The remaining notes are on the crystal's structure and ground state.", "The magnetic orders were compared without spin–orbit coupling, which is strong on Ta, and can change which is lowest.", "r²SCAN can give a metal moments that are too large, or that the real one lacks, and can choose the wrong order."], "caution": "Some of these results are doubtful; see the notes after them.", "values": {"log_moment_slope_with_log_volume": 0.98, "hydrostatic_bulk_modulus_GPa": 79.9}, "structure": {"cell": {"a": 12.376, "b": 7.289, "c": 8.609, "beta": 134.56}, "sites": [["Ta", "2a", 0, 0, 0], ["Ta", "4h", 0, 0.3072, 0.5], ["Ta", "4i", 0.2866, 0, 0.0652], ["Se", "4i", 0.0112, 0, 0.3175], ["Se", "4i", 0.427, 0, 0.6617], ["Se", "8j", 0.2061, 0.2571, 0.1721]], "relaxed_in": "r²SCAN", "starting_structure": "a guess, made by putting other elements into another crystal's structure, and relaxing or resizing it with learned potentials"}, "ground_state": {"method": "r²SCAN", "program": "dft", "energy_above_hull_meV_per_atom": 31, "magnetic_order": "antiferromagnetic"}, "notes_on_the_results": {"notes": ["With 2% less and more volume (steps of 0.02 in ln V), and the shape and atoms relaxed, in the same magnetic order, the pressure changes by +1.68 and −1.51 GPa, which is a bulk modulus of 79.9 GPa. Each 1% of volume changes a by 0.44%, b by 0.29% and c by 0.36%, and the angles too.", "The integral of the spin density's size, which is 0.10 μB per atom, changes by −2.14% when squeezed and by +1.79% when stretched, so d ln m/d ln V is 0.98.", "Its elastic constants didn't settle whether the structure is mechanically stable, and these results are for it with its symmetry kept."]}, "run_times": {"this_property": ["r²SCAN relaxation in a fixed cell, 7 runs (26 atoms, 180 k-points, spin-polarised): from 2.1 min (3 steps) to 4.5 min (5 steps) on 16 vCPUs (AMD EPYC), summing to 22 min."]}}